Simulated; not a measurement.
{"formula": "ScNi2Ge", "space_group": "Cmcm", "property": "relaxed structure and formation energy", "method": {"name": "r²SCAN", "program": "dft", "known_error": "On alloys and other crystals with few anions or none in our tests, it missed measured formation enthalpies by 0.05 eV per atom and volumes by 1.5% on average. Its competing phases and elements may have used any of our builds. Put on one zero, their energies agreed within 0.13 meV per atom in nine of ten, but about one magnetic run in fifty ended in another state."}, "notes": ["A learned potential took the relaxation's first steps, and DFT finished it. No distortion of lower symmetry was looked for, except any that an order of spins or orbitals brings, so the crystal may be unstable against one.", "The hull is built from a list of measured and predicted phases of these elements, in the same method. Most of those were relaxed by a learned potential and then loosely by DFT, which in a few left the potential's cell as it was.", "In our tests the cohesive energies of 22 transition metals missed by 0.4 eV per atom on average, and a compound carries its elements' errors in proportion.", "The states at the Fermi level are averaged over about 0.1 eV.", "The formation energy is relative to hcp Sc (ferromagnetic in r²SCAN, unlike the real metal; the moments lower that metal by about 40 meV per Sc atom), ferromagnetic fcc Ni and diamond Ge."], "structure": {"cell": {"a": 3.531, "b": 9.613, "c": 6.651}, "sites": [["Sc", "4c", 0, 0.0476, 0.25], ["Ni", "8f", 0, 0.364, 0.0551], ["Ge", "4c", 0, 0.7662, 0.25]], "relaxed_in": "r²SCAN", "before_relaxation": {"source": "a calculated one from the Alexandria database", "space_group": "Cmcm", "cell": {"a": 3.567, "b": 9.676, "c": 6.71}, "sites": [["Sc", "4c", 0, 0.0481, 0.25], ["Ni", "8f", 0, 0.3653, 0.055], ["Ge", "4c", 0, 0.7664, 0.25]]}}, "values": {"formation_energy_eV_per_atom": -0.594, "energy_above_hull_meV_per_atom": 67, "cohesive_energy_eV_per_atom": 4.9, "band_gap_eV": 0.0, "states_at_fermi_level_per_eV_per_atom": 0.43, "unenhanced_sommerfeld_coefficient_mJ_per_K2_per_mol_of_atoms": 1.02, "density_g_per_cm3": 6.91, "volume_Å3_per_atom": 14.11, "magnetic_order": "none", "dimensions_of_bonding": 3, "is_polar": false, "nearest_neighbours_Å": {"Ni–Ge": 2.38, "Sc–Ge": 2.7}, "neighbours": {"Sc": "3 Ge (1 at 2.70 and 2 at 2.75 Å), 8 Ni (4 at 2.81 and 4 at 2.82 Å) and 4 Sc (2 at 3.45 and 2 at 3.53 Å) [2 more Ni at 3.31 Å]", "Ni": "3 Ge at 2.38 Å, 4 Ni (1 at 2.59, 1 at 2.72 and 2 at 2.91 Å) and 4 Sc (2 at 2.81 and 2 at 2.82 Å)", "Ge": "6 Ni at 2.38 Å and 3 Sc (1 at 2.70 and 2 at 2.75 Å)"}, "shortest_distances_of_other_pairs_Å": {"Ge–Ge": 3.53}, "lowest_mixture_of_other_formulas": [{"formula": "Sc6Ni16Ge7", "space_group": "Fm-3m", "share_of_atoms": 0.604, "formation_energy_eV_per_atom": -0.6, "structure_is_from": "the Materials Project"}, {"formula": "ScNiGe", "space_group": "Pnma", "share_of_atoms": 0.312, "formation_energy_eV_per_atom": -0.849, "structure_is_from": "the Materials Project"}, {"formula": "ScNi3", "space_group": "R-3m", "share_of_atoms": 0.083, "formation_energy_eV_per_atom": -0.401, "structure_is_by_analogy": true}], "energy_above_that_mixture_meV_per_atom": 67}, "notes_on_the_results": {"notes": ["Another structure of this formula, one from Alexandria in space group P6_3/mmc, lies 40 meV per atom below the crystal. That structure has a formation energy of −0.635 eV per atom and 14.1 Å³ per atom, and is listed with 8 atoms in its primitive cell. On its own mesh of k-points, that structure's gap is zero in r²SCAN.", "No lower state came from starting with parallel spins."]}, "run_times": {"relaxation_and_ground_state": ["The learned potential PET-OMat, first guess at the structure, which DFT may not use (8 atoms): 9 s on 4 vCPUs (Intel Xeon).", "r²SCAN single point, 5 runs (8 atoms): from 11 s (288 k-points, light settings) to 31 s (750 k-points) on 4 vCPUs (Intel Xeon), summing to 86 s.", "r²SCAN relaxation, 2 runs (8 atoms): 15 s (384 k-points, 6 steps) and 20 s (750 k-points, 5 steps) on 16 vCPUs (Intel Xeon).", "r²SCAN single point with band energies (8 atoms, 400 k-points, bands at 330 k-points): 13 s on 16 vCPUs (Intel Xeon).", "Together these used 19 vCPU-minutes."]}}